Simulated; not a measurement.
{"formula": "K3Ca(AsO4)2", "space_group": "C2/m", "property": "refractive index and optical absorption", "method": {"name": "r²SCAN by independent particles, moved to HSE06's gap, without excitons, local fields, phonons or spin–orbit coupling", "program": "dft", "known_error": "We have no test on magnets, and in our tests on 54 other crystals with direct gaps over 1.2 eV, it missed the refractive index measured below the gap by 3% on average."}, "notes": ["In a magnet one shift for all transitions is crude, and those within an ion's own shell, which colour many such crystals, are missing. Local fields, which are strong in a molecule or a molecular ion, would lower the index most along its bonds, and can halve the birefringence.", "The onsets share the error of HSE06's gap. We have no test on such magnets, and in our tests on 44 magnetic insulators of 3d metals HSE06 missed the measured gap by 0.7 eV on average.", "Coordinates of k are in the reciprocal axes of the conventional cell.", "The remaining notes are on the crystal's structure and ground state.", "Where the moments lie on non-metals, the gap in r²SCAN can be far narrower than a hybrid functional's.", "r²SCAN can choose the wrong magnetic order, or give one to a crystal that really has none."], "caution": "The crystal's structure or ground state is in some doubt; see the notes after the results.", "structure": {"cell": {"a": 10.177, "b": 5.876, "c": 7.486, "beta": 97.06}, "sites": [["K", "2a", 0, 0, 0], ["K", "4i", 0.3307, 0, 0.3188], ["Ca", "2c", 0, 0, 0.5], ["As", "4i", 0.346, 0, 0.7624], ["O", "4i", 0.1795, 0, 0.7293], ["O", "4i", 0.3887, 0, 0.9918], ["O", "8j", 0.094, 0.266, 0.3287]], "relaxed_in": "r²SCAN", "starting_structure": "a calculated one, made by putting other elements into a structure from the Materials Project or the Crystallography Open Database and relaxing it with the learned potential PET-OMat"}, "values": {"refractive_index_at_long_wavelengths": 1.71, "electronic_permittivity": 2.94, "refractive_index_at_589_nm": 1.79, "refractive_index_at_589_nm_by_polarisation": {"along b": 1.63, "at 15° from c": 1.66, "at 22° from a": 2.07}, "birefringence_at_long_wavelengths": 0.265, "birefringence_at_589_nm": 0.438, "abbe_number": 7.5, "onset_of_direct_absorption_at_1_per_μm_eV": 2.89, "onset_above_band_gap_eV": 0.16, "onset_of_direct_absorption_at_10_per_μm_eV": 2.97, "direct_absorption_at_589_nm_per_μm": 0, "efficiency_of_an_ideal_solar_cell_0.5_μm_thick_by_direct_absorption_percent": 5.7}, "ground_state": {"method": "r²SCAN", "program": "dft", "energy_above_hull_meV_per_atom": 40, "magnetic_order": "ferromagnetic", "kind_of_order_is_decided_in_this_method": false}, "notes_on_the_results": {"notes": ["Every transition is moved up by 1.26 eV, which makes the least direct gap 2.81 eV, as in HSE06. The band gap in HSE06 is 2.73 eV, and without phonons nothing is absorbed between the two.", "The transition across r²SCAN's least direct gap, at a point near k = (0.75, 0.02, −0.16), is forbidden or nearly so: its Kane energy 2|p|²/m is under 0.01 eV. No transition at that point up to 3.0 eV higher has a mean Kane energy of 1 eV.", "Some polarisation reaches 1 per μm at 2.87 eV, and each has done so by 3.64 eV. But they don't all reach it at once until 6.73 eV.", "Up to 10 eV, the mean ε₂, smoothed by 0.1 eV, has peaks of 2.8 at 3.1 eV, 1.2 at 4.2 eV and 2.5 at 9.3 eV.", "The mean indices, the absorption, its onsets and the efficiency are from n and k averaged over the three principal polarisations, whose permittivities are the eigenvalues of the complex tensor. The electronic permittivity is the mean of those eigenvalues in the static limit, and so needn't be the mean index squared.", "Sunlight (AM1.5G) offers 3.7 mA/cm² above the band gap of 2.73 eV, of which a film 500 nm thick on a mirror, with no reflection at its front, absorbs 2.5 by direct transitions. With only the radiative loss of a perfect absorber with that gap, a film's efficiency would be 5.7%.", "The remaining notes are on the crystal's structure and ground state.", "The magnetic order is undecided, since the lowest states are too close to rank with confidence.", "The gap depends on the order: in r²SCAN and on the same k-points, another state, with opposed spins and no net moment, has a gap that is 0.06 eV wider."]}, "run_times": {"this_property": ["HSE06 single point with band energies (14 atoms, 36 k-points, bands at 6 k-points, spin-polarised): 36 s on 16 vCPUs (Intel Xeon).", "r²SCAN single point with independent-particle optics (14 atoms, 196 k-points, 110 bands, k·p interpolation between the k-points, spin-polarised): 53 s on 16 vCPUs (Intel Xeon).", "r²SCAN single point with independent-particle optics (14 atoms, 196 k-points, 1 k-point for the optics, 27 empty bands, spin-polarised): 41 s on 16 vCPUs (Intel Xeon).", "Together these used 35 vCPU-minutes."]}}